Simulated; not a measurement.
{"formula": "CsCoScF6", "space_group": "C2/m", "property": "band gap", "method": {"name": "HSE06, without phonons or spin–orbit coupling", "program": "dft", "known_error": "In our tests on 44 magnetic insulators of 3d metals, HSE06 missed the measured gap, mostly an edge of absorption, by 0.7 eV on average, and was usually too wide."}, "notes": ["Excitations within a partly filled d shell can absorb light far below this gap.", "Coordinates of k are in the reciprocal axes of the conventional cell.", "The remaining notes are on the crystal's structure and ground state.", "r²SCAN+U can choose the wrong magnetic order, or give one to a crystal that really has none.", "With a U, an order of the d orbitals can distort a crystal far more than it really does."], "structure": {"cell": {"a": 13.161, "b": 7.429, "c": 7.626, "beta": 125.36}, "sites": [["Cs", "4i", 0.3988, 0, 0.6525], ["Co", "4e", 0.25, 0.25, 0], ["Sc", "2a", 0, 0, 0], ["Sc", "2c", 0, 0, 0.5], ["F", "4i", 0.0683, 0, 0.3183], ["F", "4i", 0.3165, 0, 0.0603], ["F", "8j", 0.121, 0.1952, 0.0634], ["F", "8j", 0.1207, 0.1956, 0.6789]], "relaxed_in": "r²SCAN+U (U = 2.3 eV on Co)", "starting_structure": "a calculated one from the Alexandria database"}, "values": {"band_gap_eV": 5.1, "gap_type": "direct", "valence_top_at": "Γ", "conduction_bottom_at": "Γ", "least_direct_gap_eV": 5.1, "sizes_of_the_largest_moments_within_atomic_spheres_μB": {"Co": 2.64}}, "ground_state": {"method": "r²SCAN+U", "program": "dft", "energy_above_hull_meV_per_atom": 0, "band_gap_eV": 3.89, "magnetic_order": "antiferromagnetic"}, "notes_on_the_results": {"notes": ["The conduction bands are as low at the zone-boundary point k = (0.5, 0.5, 0), to within 0.01 eV.", "The remaining notes are on the crystal's structure and ground state.", "The crystal's relaxation began in space group Imma with 18 atoms in the primitive cell, and didn't keep that symmetry."]}, "run_times": {"this_property": ["HSE06 single point with band energies (18 atoms, 16 k-points, bands at 5 k-points, spin-polarised): 84 s on 16 vCPUs (Intel Xeon)."]}}